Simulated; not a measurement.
{"formula": "Sr2RuIrO6", "space_group": "R-3", "property": "electric field gradients and quadrupole couplings", "method": {"name": "r²SCAN", "program": "dft", "known_error": "These runs use the DFT code's usual PAW data, as the ground state did."}, "notes": ["The gradients are for atoms at rest. Vzz is the tensor's principal value of largest size. A coupling is the size of eQVzz/h, for the isotope's tabulated quadrupole moment Q (Stone, IAEA, INDC(NDS)-0833, 2021).", "Spin–orbit coupling is left out, which can move the gradients at and beside Ir. In our tests it moved some heavy elements' by next to nothing, and Bi's in Bi₂Se₃ by over half.", "The gradients are those of the magnetic state, whose order, uneven filling of the orbitals or slight distortion can give a site a gradient or an asymmetry that the structure's symmetry forbids. Where it makes a site's atoms differ, the largest is given. An NQR line leaves out the hyperfine field of that order, which would split it.", "The remaining notes are on the crystal's structure and ground state.", "The magnetic orders were compared without spin–orbit coupling, which is strong on Ru and Ir, and can change which is lowest.", "r²SCAN can choose the wrong magnetic order, or give one to a crystal that really has none."], "caution": "The crystal's structure or ground state is in some doubt; see the notes after the results.", "structure": {"cell": {"a": 5.638, "c": 13.304}, "sites": [["Sr", "6c", 0, 0, 0.2506], ["Ru", "3a", 0, 0, 0], ["Ir", "3b", 0, 0, 0.5], ["O", "18f", 0.0054, 0.4385, 0.7496]], "relaxed_in": "r²SCAN", "starting_structure": "a calculated one from the Alexandria database"}, "values": {"sites": {"Sr": {"Vzz_1e21_V_per_m2": 4.03, "asymmetry": 0.0, "isotope": "87Sr", "quadrupole_coupling_size_MHz": 29.7, "highest_NQR_line_MHz": 4.95}, "Ru": {"Vzz_1e21_V_per_m2": -0.5, "asymmetry": 0.0, "isotope": "101Ru", "quadrupole_coupling_size_MHz": 5.61, "highest_NQR_line_MHz": 1.68}, "Ir": {"Vzz_1e21_V_per_m2": 0.54, "asymmetry": 0.0, "Vzz_axis": "along c", "isotope": "191Ir", "quadrupole_coupling_size_MHz": 10.7, "highest_NQR_line_MHz": 5.33}, "O": {"Vzz_1e21_V_per_m2": 12.0, "asymmetry": 0.02, "isotope": "17O", "quadrupole_coupling_size_MHz": 7.41, "highest_NQR_line_MHz": 2.22}}}, "ground_state": {"method": "r²SCAN", "program": "dft", "energy_above_hull_meV_per_atom": 26, "magnetic_order": "ferromagnetic"}, "notes_on_the_results": {"notes": ["By Löwdin's projections in the DFT code, Ir's d orbitals hold 7.13 electrons, and dxy + dx²−y² − (dxz + dyz)/2 − dz² is −0.07, with z along the axis of Vzz. These counts move charge from anions to cations, so they compare only between sites with like neighbours, and to about 0.03 electron. A positive imbalance makes Vzz more positive, but uneven p orbitals, which aren't counted, often outweigh it.", "The gradient at Ir is less sure than the known error says.", "The gradient at Ir or Ru depends on how its open d shell is filled, which spin–orbit coupling, left out here, can change. In our tests on four salts of Fe with nearly degenerate d orbitals, the splittings were mostly 1.6 to 3 times too large.", "The remaining notes are on the crystal's structure and ground state.", "Without a U, the gap in r²SCAN of a compound with moments on an open d shell can be several times too narrow."]}, "run_times": {"this_property": ["r²SCAN single point with electric field gradients (10 atoms, 8×8×8 k-mesh, spin-polarised): 44 s on 4 vCPUs (Intel Xeon).", "r²SCAN single point (10 atoms, 8×8×8 k-mesh, spin-polarised): 21 s on 16 vCPUs (AMD EPYC).", "Together these used 8.5 vCPU-minutes."]}}